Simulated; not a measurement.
{"formula": "Y2ZrGaN", "space_group": "P4/mmm", "property": "relaxed structure and formation energy", "method": {"name": "r²SCAN", "program": "dft", "known_error": "On compounds other than oxides and halides in our tests, it missed measured formation enthalpies by 0.06 eV per atom and volumes by 1.6% on average. Its competing phases and elements may have used any of our builds. Put on one zero, their energies agreed within 0.13 meV per atom in nine of ten, but about one magnetic run in fifty ended in another state."}, "notes": ["A learned potential took the relaxation's first steps, and DFT finished it. No distortion of lower symmetry was looked for, except any that an order of spins or orbitals brings, so the crystal may be unstable against one.", "The hull is built from a list of measured and predicted phases of these elements, in the same method. Most of those were relaxed by a learned potential and then loosely by DFT, which in a few left the potential's cell as it was.", "In our tests the cohesive energies of 22 transition metals missed by 0.4 eV per atom on average, and a compound carries its elements' errors in proportion.", "The states at the Fermi level are averaged over about 0.1 eV.", "Our list of phases has no other structure of this formula, so none was compared."], "caution": "Some of these results are doubtful; see the notes after them.", "structure": {"cell": {"a": 4.753, "c": 4.421}, "sites": [["Y", "2e", 0, 0.5, 0.5], ["Zr", "1a", 0, 0, 0], ["Ga", "1c", 0.5, 0.5, 0], ["N", "1b", 0, 0, 0.5]], "relaxed_in": "r²SCAN", "before_relaxation": {"source": "a calculated one from the Alexandria database", "space_group": "P4/mmm", "cell": {"a": 4.754, "c": 4.47}, "sites": [["Y", "2e", 0, 0.5, 0.5], ["Zr", "1a", 0, 0, 0], ["Ga", "1c", 0.5, 0.5, 0], ["N", "1b", 0, 0, 0.5]]}}, "values": {"formation_energy_eV_per_atom": -1.037, "energy_above_hull_meV_per_atom": 109, "cohesive_energy_eV_per_atom": 5.35, "band_gap_eV": 0.0, "states_at_fermi_level_per_eV_per_atom": 0.38, "unenhanced_sommerfeld_coefficient_mJ_per_K2_per_mol_of_atoms": 0.91, "density_g_per_cm3": 5.87, "volume_Å3_per_atom": 19.97, "magnetic_order": "antiferromagnetic", "kind_of_order_is_decided_in_this_method": true, "net_moment_μB_per_formula_unit": 0.0, "dimensions_of_bonding": 3, "is_polar": false, "nearest_neighbours_Å": {"Zr–N": 2.21, "Y–N": 2.38, "Y–Ga": 3.25}, "neighbours": {"Y": "2 N at 2.38 Å (180° apart), 4 Zr at 3.25 Å, 4 Ga at 3.25 Å and 4 Y at 3.36 Å", "Zr": "2 N at 2.21 Å (180° apart), 8 Y at 3.25 Å and 4 Ga at 3.36 Å", "Ga": "8 Y at 3.25 Å and 4 Zr at 3.36 Å [cuboctahedron]", "N": "2 Zr at 2.21 Å and 4 Y at 2.38 Å [NZr₂Y₄ octahedron]"}, "lowest_mixture_of_other_formulas": [{"formula": "Y3GaN", "space_group": "Pm-3m", "share_of_atoms": 0.667, "formation_energy_eV_per_atom": -1.125, "structure_is_from": "OQMD"}, {"formula": "Zr3GaN", "space_group": "Cmcm", "share_of_atoms": 0.333, "formation_energy_eV_per_atom": -1.187, "structure_is_by_analogy": true}], "energy_above_that_mixture_meV_per_atom": 109}, "notes_on_the_results": {"notes": ["The formation energy is relative to hcp Y (ferromagnetic in r²SCAN, unlike the real metal; the moments lower that metal by about 40 meV per Y atom), ω-Zr (lower in r²SCAN than its usual form), α-Ga and N₂ molecules.", "Only some starts reach its moments, and DFT often gives such a metal moments that the real one lacks, so this one's may not be real."]}, "run_times": {"relaxation_and_ground_state": ["The learned potential PET-MAD, first guess at the structure, which DFT may not use (5 atoms): 11 s on 4 vCPUs (AMD EPYC).", "r²SCAN single point, 14 runs: from 5 s (5 atoms, 392 k-points, light settings) to 58 s (10 atoms, 432 k-points, spin-polarised) on 4 vCPUs, summing to 3.2 min.", "r²SCAN relaxation, 3 runs (5 atoms): from 17 s (360 k-points, spin-polarised, 6 steps) to 31 s (864 k-points, 4 steps) on 4 vCPUs, summing to 77 s.", "r²SCAN relaxation, 2 runs (10 atoms, spin-polarised): 12 s (180 k-points, 5 steps) and 19 s (432 k-points, 4 steps) on 16 vCPUs.", "r²SCAN single point with band energies (10 atoms, 432 k-points, bands at 128 k-points, spin-polarised): 27 s on 16 vCPUs (Intel Xeon).", "Together these used 34 vCPU-minutes."]}}